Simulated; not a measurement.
{"formula": "CaHf(PO4)2", "space_group": "Pnma", "property": "refractive index and optical absorption", "method": {"name": "r²SCAN by independent particles, moved to HSE06's gap, without excitons, local fields, phonons or spin–orbit coupling", "program": "dft", "known_error": "In our tests on 54 crystals with direct gaps over 1.2 eV, it missed the refractive index measured below the gap by 3% on average, while Abbe numbers were about a quarter too high, and absorption near the edge was often only half the measured."}, "notes": ["The onsets share the error of HSE06's gap. In our tests on 19 crystals other than halides to which it gave over 6 eV, HSE06 missed the measured gap, mostly an edge of absorption, by 0.65 eV on average, and was usually too narrow.", "Coordinates of k are in the reciprocal axes of the conventional cell.", "The remaining notes are on the crystal's structure and ground state.", "The gap in r²SCAN is typically 20 to 30% too narrow, by our tests."], "values": {"refractive_index_at_long_wavelengths": 1.69, "electronic_permittivity": 2.87, "refractive_index_at_589_nm": 1.71, "refractive_index_at_589_nm_by_polarisation": {"along a": 1.73, "along b": 1.69, "along c": 1.71}, "birefringence_at_long_wavelengths": 0.042, "birefringence_at_589_nm": 0.043, "abbe_number": 65, "onset_of_direct_absorption_at_1_per_μm_eV": 7.28, "onset_above_band_gap_eV": 0.17, "onset_of_direct_absorption_at_10_per_μm_eV": 7.33, "direct_absorption_at_589_nm_per_μm": 0, "efficiency_of_an_ideal_solar_cell_0.5_μm_thick_by_direct_absorption_percent": 0.0}, "structure": {"cell": {"a": 6.218, "b": 6.709, "c": 14.532}, "sites": [["Ca", "4c", 0.0549, 0.25, 0.1482], ["Hf", "4c", 0.1762, 0.25, 0.6092], ["P", "4c", 0.0443, 0.25, 0.3843], ["P", "4c", 0.1324, 0.25, 0.8527], ["O", "4c", 0.1716, 0.25, 0.749], ["O", "4c", 0.1846, 0.25, 0.2982], ["O", "4c", 0.2002, 0.25, 0.4676], ["O", "4c", 0.3436, 0.25, 0.9042], ["O", "8d", 0.0167, 0.5769, 0.119], ["O", "8d", 0.108, 0.5683, 0.6126]], "relaxed_in": "r²SCAN", "starting_structure": "a guess, made by putting other elements into another crystal's structure, and relaxing or resizing it with learned potentials"}, "ground_state": {"method": "r²SCAN", "program": "dft", "energy_above_hull_meV_per_atom": 0, "magnetic_order": "none"}, "notes_on_the_results": {"notes": ["Every transition is moved up by 1.28 eV, which makes the least direct gap 7.19 eV, as in HSE06. The band gap in HSE06 is 7.10 eV, and without phonons nothing is absorbed between the two.", "The transition across r²SCAN's least direct gap, at a point near k = (0.36, 0, 0), is weak: its Kane energy 2|p|²/m is 0.02 eV, as a mean over polarisations (0.00 along a, 0.05 along b and 0.00 along c). The first transition at that point whose mean Kane energy is 1 eV or more lies 0.60 eV higher.", "The polarisations' onsets lie close together: their spread, from where one reaches 1 per μm to where all do, is 0.04 eV.", "Up to 14 eV, the mean ε₂, smoothed by 0.1 eV, has peaks of 2.4 at 8.0 eV, 2.6 at 9.2 eV and 3.2 at 11.9 eV."]}, "run_times": {"this_property": ["HSE06 single point with band energies (48 atoms, 8 k-points, bands at 6 k-points): 73 s on 16 vCPUs (Intel Xeon).", "r²SCAN single point with independent-particle optics (48 atoms, 36 k-points, 18-point k-mesh for the optics, 371 bands, k·p interpolation between the k-points): 1.7 min on 16 vCPUs (Intel Xeon).", "r²SCAN single point with independent-particle optics (48 atoms, 36 k-points, 1 k-point for the optics, 134 empty bands): 19 s on 16 vCPUs (AMD EPYC).", "Together these used 51 vCPU-minutes."]}}